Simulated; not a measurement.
{"formula": "C6H6", "space_group": "Pbca", "property": "relaxed structure and formation energy", "method": {"name": "r²SCAN+rVV10", "program": "dft", "known_error": "On molecular and organic crystals with hydrogen in our tests, none with a Hubbard U, it put 14 formation energies 0.1 eV per atom below their measured enthalpies, and made volumes 5% too small, on average. Its competing phases and elements may have used any of our builds. Put on one zero, their energies agreed within 0.13 meV per atom in nine of ten, but about one magnetic run in fifty ended in another state."}, "notes": ["The hull is built from a list of measured and predicted phases of these elements, in the same method. Most of those were relaxed by a learned potential and then loosely by DFT, which in a few left the potential's cell as it was.", "The formation energy leaves out zero-point energy, which matters with so much hydrogen.", "The cohesive energy is relative to free atoms, and not to free molecules.", "An organic compound can lie far above the hull and still keep, since its bonds change only over high barriers.", "The groups are judged by their atoms' distances, and leave out bonds to metals.", "A label such as C1 counts that element's sites, in the structure's order.", "The formation energy is relative to graphite and H₂ molecules.", "In a crystal of molecules, the gap in r²SCAN+rVV10 was typically 35 to 45% narrower than by G₀W₀ in our tests."], "values": {"formation_energy_eV_per_atom": -0.022, "energy_above_hull_meV_per_atom": 139, "cohesive_energy_eV_per_atom": 5.04, "band_gap_eV": 4.61, "gap_is_direct": false, "least_direct_gap_eV": 4.75, "density_g_per_cm3": 1.17, "volume_Å3_per_atom": 9.22, "magnetic_order": "none", "covalent_groups_of_non_metals_per_formula_unit": {"C6H6": 1}, "dimensions_of_bonding": 0, "is_polar": false, "nearest_neighbours_Å": {"C–H": 1.08}, "neighbours": {"C1": "1 H at 1.09 Å and 2 C at 1.39 Å (C–C–C 120°)", "C2": "1 H at 1.09 Å and 2 C at 1.39 Å (C–C–C 120°)", "C3": "1 H at 1.08 Å and 2 C at 1.39 Å (C–C–C 120°)", "H1": "1 C at 1.09 Å", "H2": "1 C at 1.09 Å", "H3": "1 C at 1.08 Å"}, "lowest_mixture_of_other_formulas": [{"formula": "CH4", "space_group": "I-43m", "share_of_atoms": 0.625, "formation_energy_eV_per_atom": -0.258, "structure_is_from": "the Materials Project"}, {"formula": "C", "share_of_atoms": 0.375}], "energy_above_that_mixture_meV_per_atom": 139}, "measured": ["Measured at 150 K: a = 6.914 Å, b = 7.476 Å and c = 9.563 Å (Nayak et al., CrystEngComm, 2010; COD 7238223). The relaxed volume is 10.4% smaller. In the measured cell, the relaxed fractional coordinates put every atom but H within 0.08 Å of its measured place, and every H within 0.27 Å. A measured place of H is often rough, above all where it was found with X-rays, which hardly see H and put it too near the atom that it is bonded to.", "The measured refractive index is 1.62, for light of 670 nm, at 100 K, on a vapour-deposited film (Yarnall and Hudson, Icarus, 2022).", "The measured enthalpy of sublimation is 44.7 kJ/mol, extrapolated from below the melting point, at 298 K (quoted by Zen et al., arXiv:1802.09781, 2018).", "The measured heat of fusion is 0.829 kJ per mole of atoms (quoted by Wikipedia).", "Measured: band gap 7.6 eV (lower end of the quoted range of measured gaps).", "Measured: band gap 8.0 eV (upper end of the quoted range of measured gaps).", "Measured: optical gap 4.7 eV (lowest singlet exciton).", "Measured: volume 10.30 Å³/atom (150 K, diffraction)."], "structure": {"cell": {"a": 6.575, "b": 7.322, "c": 9.195}, "sites": [["C", "8c", 0.0082, 0.0619, 0.1431], ["C", "8c", 0.1258, 0.6425, 0.455], ["C", "8c", 0.1341, 0.58, 0.5978], ["H", "8c", 0.015, 0.1094, 0.2547], ["H", "8c", 0.2233, 0.7544, 0.4215], ["H", "8c", 0.2398, 0.6418, 0.6737]], "relaxed_in": "r²SCAN+rVV10", "before_relaxation": {"source": "a measured one from the Crystallography Open Database", "space_group": "Pbca", "cell": {"a": 6.914, "b": 7.476, "c": 9.563}, "sites": [["C", "8c", 0.0057, 0.0568, 0.1371], ["C", "8c", 0.1235, 0.6328, 0.4548], ["C", "8c", 0.1297, 0.5762, 0.592], ["H", "8c", 0.0095, 0.0949, 0.2296], ["H", "8c", 0.2068, 0.7225, 0.4244], ["H", "8c", 0.2172, 0.6275, 0.654]]}}, "notes_on_the_results": {"notes": ["DFT reaches this structure both by itself and after a learned potential has taken the relaxation's first steps. No distortion of lower symmetry was looked for, except any that an order of spins or orbitals brings, so the crystal may be unstable against one.", "Its volume ends 10% smaller than in the measured structure from which it began. The calculation leaves out thermal and zero-point expansion.", "The strongest bonds, judged by their lengths, form separate C₆H₆ groups, and the shortest contact between those is H–H at 2.40 Å. Between atoms other than H it is C–C at 3.55 Å.", "Another structure of this formula, one from the Materials Project in space group P-3m1, whose strongest bonds, judged by their lengths, form layers, lies 100 meV per atom below the crystal. That structure has a formation energy of −0.122 eV per atom and 6.4 Å³ per atom, and is listed with 4 atoms in its primitive cell. On its own mesh of k-points, that structure's gap is 3.8 eV in r²SCAN+rVV10.", "The relaxed crystal is itself among the listed phases, and the Materials Project or the COD lists a sample in its space group.", "No moments survive from a start with parallel spins.", "The band gap is indirect, from Γ to the zone-boundary point k = (0.5, 0.5, 0.5). The least direct gap lies at Γ. Here k is in the reciprocal axes of the conventional cell."]}, "run_times": {"relaxation_and_ground_state": ["The learned potential PET-MAD, first guess at the structure, which DFT may not use (48 atoms): 24 s on 4 vCPUs (AMD EPYC).", "r²SCAN+rVV10 single point, 2 runs (48 atoms, 24 k-points, spin-polarised): 8 to 9 s each on 16 vCPUs (AMD EPYC).", "r²SCAN+rVV10 relaxation, 5 runs (48 atoms): from 5 s (3×3×3 k-mesh, 3 steps) to 20 s (24 k-points, 10 steps) on 16 vCPUs, summing to 48 s.", "r²SCAN+rVV10 single point with band energies, 2 runs (48 atoms, 24 k-points): 4 s (bands at 15 k-points) and 11 s (bands at 58 k-points) on 16 vCPUs (AMD EPYC).", "Together these used 23 vCPU-minutes."]}}